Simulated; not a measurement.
{"formula": "SrMgAu2Al2", "space_group": "P-3m1", "property": "optical response and colour of a metal", "method": {"name": "r²SCAN", "program": "dft", "known_error": "In our tests on 21 metals, its reflectance near 633 nm missed the measured one by 4 percentage points in the median, but by 19 to 28 in copper, TiN and AuAl₂, and in an earlier test by 38 in VN."}, "notes": ["The spectrum is that of independent particles, without local fields or spin–orbit coupling. The free electrons' damping isn't calculated, but taken as 0.1 eV. The transitions between bands are smeared by 0.1 eV, and their lifetimes, which would smooth peaks and dips, are left out.", "A reflectance is a flat surface's at normal incidence, and the colour is that of its mirror reflection in daylight. They and ε are means over polarisations. The film is free-standing and has that mean ε, and the sunlight is AM1.5G. The sphere is far smaller than the wavelength, and a value for a range is a mean over photon energy. The dip is the lowest clear local minimum from 390 to 750 nm, and its place is only rough.", "r²SCAN puts the filled d bands of Au too high, so any transitions from them begin too low, in a true metal by some tenths of an eV.", "The lowest plasmon is taken as the first energy at which ε₁ rises through zero with an ε₂ under 2, or under 5 if that zero is sharp. The strongest peak of energy loss can lie far higher. Over 8 eV ε₁ often grazes zero, so the plasmon can be many eV wide, and another zero could have counted. Its energy hasn't been tested against measurement."], "values": {"unscreened_plasma_energy_of_free_electrons_eV": 5.54, "least_unscreened_plasma_energy_over_polarisations_eV": 1.83, "polarisation_of_plasmon_and_onset": "across c", "lowest_plasmon_eV": 8.34, "interband_onset_eV": null, "reflectance_percent": {"450 nm": 53, "550 nm": 54, "633 nm": 62, "650 nm": 61}, "permittivity_at_633_nm": {"ε1": -4.1, "ε2": 21}, "dip_in_reflectance": {"wavelength_nm": 510, "reflectance_percent": 46}, "interband_ε2": {"0.5 eV": 10, "0.75 eV": 27, "1 eV": 30, "1.25 eV": 13, "1.5 eV": 14, "2 eV": 20, "3 eV": 13, "5 eV": 3.9}, "plasmonic_quality_−ε1/ε2_at_633_nm": 0.2, "colour_CIELAB": {"L*": 79, "a*": 9, "b*": 4, "C*": 10}, "sunlight_absorbed_by_an_opaque_piece_percent": 36, "daylight_through_a_10_nm_film_percent": 31, "width_of_hyperbolic_range_eV": 0.59, "absorption_of_a_small_sphere_in_water_um2_per_um3": {"400 to 700 nm": 18, "700 to 1350 nm": 3.4}, "mean_interband_ε2_from_800_to_2500_nm": 20}, "structure": {"cell": {"a": 4.46, "c": 7.552}, "sites": [["Sr", "1a", 0, 0, 0], ["Mg", "1b", 0, 0, 0.5], ["Au", "2d", "1/3", "2/3", 0.3107], ["Al", "2d", "1/3", "2/3", 0.6834]], "relaxed_in": "r²SCAN", "starting_structure": "a calculated one from the Alexandria database"}, "ground_state": {"method": "r²SCAN", "program": "dft", "energy_above_hull_meV_per_atom": 0, "magnetic_order": "none"}, "notes_on_the_results": {"notes": ["The free electrons' plasma energy is 5.54 eV (6.7 across c and 1.8 along c). The plasmon is given for light polarised across c, where the crystal conducts best. That polarisation's ε₁ first rises through zero at 2.40 eV, but with an ε₂ of 10 that is too damped to count as a plasmon. The lowest zero that is sharp, or has little loss, is the plasmon at 8.34 eV.", "Up to 8 eV, the mean ε₂ of the transitions between bands has local peaks of 36 at 0.9 eV, 20 at 1.9 eV and 16 at 2.8 eV. For light polarised across c, the ε₂ of the transitions between bands is already over 1 at 0.3 eV, the lowest energy that is looked at, so no onset is given. A clear window, in which it stays under 1 just above the plasmon, is looked for only where the plasmon lies under 5 eV.", "At 633 nm, by axis, ε is −8.5 + 13i across c and 4.7 + 37i along c.", "Between 0.5 and 5 eV, a small sphere of it in water absorbs with its most prominent peak at 2.28 eV, where its cross-section for each volume is 25 μm² per μm³ and ε is −3.1 + 7.9i for the polarisation that absorbs most. By 5 eV that cross-section has risen further, to 109. The sphere's plasmon needs ε₁ near −3.5 and a small ε₂.", "From 1.00 eV to 1.59 eV the crystal is hyperbolic: ε₁ is negative for one polarisation and positive for another, and in both larger in size than ε₂. The loss matters least at 1.32 eV, where ε is −29 + 15i across c and 32 + 8.4i along c. Its lower end is set by the negative ε₁, and just beyond it ε is −48 + 48i across c. Its upper end is set by the positive ε₁, and just beyond it ε is 33 + 35i along c. The next widest such range is from 0.44 to 0.71 eV."]}, "run_times": {"this_property": ["r²SCAN single point with independent-particle optics (6 atoms, 576 k-points, 77 bands, k·p interpolation between the k-points): 50 s on 4 vCPUs (AMD EPYC)."]}}